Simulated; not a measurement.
{"title": "H₂O breaking the last Ge–Si back bond of (*Si)GeH(OH)₂, on Si(111), with one H on each top Si atom", "sort": "cleavage of the last back bond", "process": "chemical etching, by neutral molecules or atoms in a vacuum, with no ions, light or solvent", "equation": "(*Si)GeH(OH)₂ + H₂O(g) → *SiH + GeH(OH)₃(g)", "notation": "A star marks an atom that is bound to the rest of the solid, a dot a dangling bond, and (g) one molecule or atom in the gas.", "surface": "Si(111), with one H on each top Si atom. In place of one H, a further Ge atom with H, OH and OH was bound to the surface.", "molecules": ["H₂O, water"], "series": [{"series": "A molecule breaks one of a surface atom's bonds (the proton's relay: none; the surface: Si(111), with one H on each top Si atom; the site: 1; the bond: to *Si (a back bond); the atom's end groups: H(OH)₂; the atom's bonds to the solid: 1; the added atom: Ge)", "what_changes": "the etchant", "here": "H₂O"}, {"series": "A molecule breaks one of a surface atom's bonds (the etchant: H₂O; the proton's relay: none; the surface: Si(111), with one H on each top Si atom; the site: 1; the bond: to *Si (a back bond); the atom's bonds to the solid: 1; the added atom: Ge)", "what_changes": "the atom's end groups", "here": "H(OH)₂"}], "method": {"slab": "The slab was cut from the bulk crystal, with 3 bilayers and an H-capped back. The lowest bilayer and its H are held. For this record DFT relaxed all but the 27 held atoms of the slab's 77 (GeSi₅₄H₂₀O₂), in a periodic cell of 11.53 by 11.53 Å at 120° (1.15 nm²) that is 27.5 Å high.", "dft": "Plane-wave PAW DFT, with a cutoff of 540 eV (around which the plane waves fade out), a 2×2 mesh of k-points shifted from Γ by 0.5 and 0.5 of a step, Gaussian smearing of 0.01 eV and a dipole correction. Each gas is one molecule in a box, at the same cutoff. Structures were converged on r²SCAN+rVV10's own forces, to 0.03 eV/Å unless a doubt says otherwise, by our optimiser, in which a learned potential only chooses the next point. Each energy is then a single point with a search for lower electronic states, magnetic ones included. The values in HSE06-D3(BJ), rev-vdW-DF2, RPBE and ωB97M-V are such single points on r²SCAN+rVV10's structures, and not those methods' own minima or saddles. RPBE has no dispersion term, so can put a state that dispersion binds, as it does a large adsorbed molecule, far too high.", "search": "Paths were searched with the potential PET-MAD (PET-MAD-S 1.6, learned from r²SCAN without spin), with D3(BJ) added. From 1 choice of reacting atoms it relaxed 112 poses with the bonds half made, tried to climb from 16 of them to saddles, and drove the bonds from 10 other starts, and found 25 paths, repeats included. 4 of the lowest paths were then tried in DFT. The record gives one that runs downhill from the gas if there is one, and otherwise the lowest, preferring those without side reactions. Each saddle has a negative curvature in DFT, and was followed down on both sides. A lower path, or another reaction altogether, may exist. Any barrier between the gas and the path's start wasn't searched for in DFT. Beside those counts, a second search from 39 new starts, with another learned potential, offered DFT one further path. The path that is given came from it. The lowest product was also sought by a second search, from new starts.", "clusters": "A value “on a cluster” is the slab's in ωB97M-V, plus the named method's less ωB97M-V's on H14GeO3Si4, which is cut from each structure around the reacting atoms, with H on its 9 cut bonds. A gas is its own cluster. Those runs are the DFT code's, all-electron and scalar-relativistic, with the functionals in x2c-TZVPPall with added diffuse functions, and with no counterpoise correction. CCSD(T) is on restricted Hartree–Fock orbitals, with a frozen core and frozen natural orbitals, in x2c-TZVPPall, and MP2 adds the step to x2c-QZVPPall with diffuse functions, without extrapolating. Whatever the cluster leaves out, such as most of a molecule's binding by dispersion, stays the hybrid's. As a test of the cut, the change from r²SCAN+rVV10 to ωB97M-V in the barrier differs by 0.00 eV between cluster and slab, or 0% of that value.", "zero_point_terms": "They are harmonic, from the vibrations of 13 atoms at and around the reacting bonds, with all the others held.", "warnings": "The optimiser's points go through the program's interface for dynamics, which can warn of a trajectory's energy whenever the search jumps to an unrelated structure. A real change of electronic state at a given structure shows against its single point, and is then listed as a doubt."}, "known_errors": ["Where 17 saddles from the same search were set against experiments, mostly for small molecules on silicon and metals, r²SCAN+rVV10's energy from the gas was off by 0.38 eV on average (70% of their mean size), and too low in 16. Against seven measured activation energies of eliminations from silanes, halodisilanes and germanes in the gas, r²SCAN+rVV10 with zero-point terms was off by 0.18 eV on average (8%), and missed our mark on the changes between like reactions (0.28 eV off, or about 100% of their mean size). On those molecules ωB97M-V (7%) and CCSD(T) (5%) met our marks. The highest step of one atom's removal didn't predict the measured activation energies of eight whole etches of Si and SiO₂, and missed our mark. Three of those, all by halogens or their atoms, had a stage for which no path to a stable product was found, and the other five were off by 0.8 eV on average (about 80%).", "In a random 44 steps with a whole barrier, a harder search from another seed moved that by a mean 0.04 eV (3%), and lowered no highest saddle by over 0.05 eV, but in two it found only a barrier 0.3 or 0.5 eV (5 or 48%) higher. Of eight with a partial or stray path, it lowered one by 1.05 eV (75% of those barriers' mean). Of 11 with no barrier, it gave a saddle in one. ", "Energies are electronic ones, extrapolated to no smearing, with no zero-point, thermal or entropy terms and no spin–orbit coupling. They hold for this slab and coverage, and the slab's size wasn't varied for this case."], "reacting_bonds": {"mechanism_searched": "The reacting Ge atom gains OH, and the Si atom from which it parts gains H.", "site_and_mechanism": "directly", "bonds_to_form": ["Ge72–O78", "Si46–H79"], "bonds_to_break": ["O78–H79", "Ge72–Si46"]}, "outcome": "One saddle was found on the path.", "values": [{"quantity": "barrier", "definition": "The energy of the saddle less that of the adsorbed complex. The path itself starts 0.09 eV above the latter, and no barrier between those two was calculated.", "eV": {"r²SCAN+rVV10": 1.76, "CCSD(T) on a cluster": 1.98, "HSE06-D3(BJ)": 1.76, "rev-vdW-DF2": 1.72, "RPBE": 1.69, "ωB97M-V": 1.9}, "agreement": "The slab's 4 methods with dispersion span 0.18 eV, or 10% of r²SCAN+rVV10's value.", "zero_point_term_to_add_eV": {"r²SCAN+rVV10": -0.06}}, {"quantity": "saddle's energy from the gas", "definition": "The energy of the saddle less that of the reactants apart. It's negative where the saddle lies below the gas's level.", "eV": {"r²SCAN+rVV10": 1.34, "CCSD(T) on a cluster": 1.61, "HSE06-D3(BJ)": 1.38, "rev-vdW-DF2": 1.36, "RPBE": 1.59, "ωB97M-V": 1.52}, "agreement": "The slab's 4 methods with dispersion agree on the sign, and span 0.18 eV, or 13% of r²SCAN+rVV10's value. RPBE, without dispersion, has the same sign as r²SCAN+rVV10.", "zero_point_term_to_add_eV": {"r²SCAN+rVV10": 0.04}}, {"quantity": "reverse barrier", "definition": "The energy of the saddle less that of the path's end.", "eV": {"r²SCAN+rVV10": 1.46, "CCSD(T) on a cluster": 1.74, "HSE06-D3(BJ)": 1.35, "rev-vdW-DF2": 1.38, "RPBE": 1.59, "ωB97M-V": 1.64}, "agreement": "The slab's 4 methods with dispersion span 0.29 eV, or 20% of r²SCAN+rVV10's value.", "zero_point_term_to_add_eV": {"r²SCAN+rVV10": 0.05}}, {"quantity": "adsorption energy", "definition": "The energy of the adsorbed complex less that of the reactants apart. It's negative where the gas binds, before it reacts. Only places near the reacting sites were searched.", "eV": {"r²SCAN+rVV10": -0.42, "CCSD(T) on a cluster": -0.37, "HSE06-D3(BJ)": -0.38, "rev-vdW-DF2": -0.37, "RPBE": -0.1, "ωB97M-V": -0.38}, "agreement": "The slab's 4 methods with dispersion agree on the sign, and span 0.05 eV, or 12% of r²SCAN+rVV10's value. RPBE, without dispersion, has the same sign as r²SCAN+rVV10.", "zero_point_term_to_add_eV": {"r²SCAN+rVV10": 0.1}}, {"quantity": "reaction energy", "definition": "The energy of the products apart less that of the reactants apart. It's negative where the step releases energy. The surface after was relaxed from this path's end, and may not be in its lowest form.", "eV": {"r²SCAN+rVV10": 0.1, "CCSD(T) on a cluster": 0.12, "HSE06-D3(BJ)": 0.33, "rev-vdW-DF2": 0.19, "RPBE": -0.14, "ωB97M-V": 0.12}, "agreement": "The slab's 4 methods with dispersion agree on the sign, and span 0.23 eV. RPBE, without dispersion, has the opposite sign to r²SCAN+rVV10.", "zero_point_term_to_add_eV": {"r²SCAN+rVV10": -0.03}}, {"quantity": "reaction energy before anything leaves", "definition": "The energy of the path's end less that of the reactants apart.", "eV": {"r²SCAN+rVV10": -0.12, "CCSD(T) on a cluster": -0.13, "HSE06-D3(BJ)": 0.03, "rev-vdW-DF2": -0.03, "RPBE": 0.0, "ωB97M-V": -0.13}, "agreement": "The slab's 4 methods with dispersion lie on both sides of zero, and span 0.16 eV, or 133% of r²SCAN+rVV10's value.", "zero_point_term_to_add_eV": {"r²SCAN+rVV10": -0.01}}, {"quantity": "desorption energy of what leaves", "definition": "The energy of the products apart less that of the path's end. It includes the surface's relaxation afterwards, and no barrier to it was searched for.", "eV": {"r²SCAN+rVV10": 0.23, "CCSD(T) on a cluster": 0.25, "HSE06-D3(BJ)": 0.3, "rev-vdW-DF2": 0.21, "RPBE": -0.14, "ωB97M-V": 0.24}, "agreement": "The slab's 4 methods with dispersion agree on the sign, and span 0.09 eV, or 39% of r²SCAN+rVV10's value. RPBE, without dispersion, has the opposite sign to r²SCAN+rVV10.", "zero_point_term_to_add_eV": {"r²SCAN+rVV10": -0.02}}], "rate_constants": {"about": "log₁₀ of rates in s⁻¹ over one saddle at one site, by harmonic transition-state theory. Each takes its method's energies, and r²SCAN+rVV10's quantum vibrations of the atoms that the zero-point terms cover, with those under 50 cm⁻¹ raised to that. The spread is that of the methods with dispersion. It isn't the whole error, since tunnelling, other paths, anharmonic motion and the other atoms' entropy are left out. None is given where a barrier is too low for the theory, or from a molecule that the method binds by under 3kT. They haven't been checked against measurements, and aren't rates of growth or etching.", "tables": [{"of": "From the gas over the saddle. It's for a free site and an ideal gas at 1 Torr, and holds while adsorbed molecules mostly desorb again. None is given where they would mostly fill the site.", "rates": [{"celsius": 25, "log10_per_second": {"r²SCAN+rVV10": -21.0, "CCSD(T) on a cluster": -25.6, "HSE06-D3(BJ)": -21.8, "rev-vdW-DF2": -21.3, "RPBE": -25.2, "ωB97M-V": -24.0}, "spread_in_decades": 4.6}, {"celsius": 250, "log10_per_second": {"r²SCAN+rVV10": -11.2, "CCSD(T) on a cluster": -13.8, "HSE06-D3(BJ)": -11.6, "rev-vdW-DF2": -11.4, "RPBE": -13.6, "ωB97M-V": -12.9}, "spread_in_decades": 2.6}, {"celsius": 600, "log10_per_second": {"r²SCAN+rVV10": -5.9, "CCSD(T) on a cluster": -7.4, "HSE06-D3(BJ)": -6.1, "rev-vdW-DF2": -6.0, "RPBE": -7.3, "ωB97M-V": -6.9}, "spread_in_decades": 1.5}]}, {"of": "From the adsorbed complex over the saddle. The molecule can desorb instead, so this doesn't rank gases by how readily they react.", "rates": [{"celsius": 25, "log10_per_second": {"r²SCAN+rVV10": -16.6, "CCSD(T) on a cluster": -20.2, "HSE06-D3(BJ)": -16.6, "rev-vdW-DF2": -15.9, "RPBE": null, "ωB97M-V": -18.8}, "spread_in_decades": 4.3}, {"celsius": 250, "log10_per_second": {"r²SCAN+rVV10": -4.2, "CCSD(T) on a cluster": -6.3, "HSE06-D3(BJ)": -4.2, "rev-vdW-DF2": -3.9, "RPBE": null, "ωB97M-V": -5.5}, "spread_in_decades": 2.4}, {"celsius": 600, "log10_per_second": {"r²SCAN+rVV10": 2.3, "CCSD(T) on a cluster": 1.1, "HSE06-D3(BJ)": 2.3, "rev-vdW-DF2": 2.5, "RPBE": null, "ωB97M-V": 1.5}, "spread_in_decades": 1.4}]}, {"of": "Backwards from the path's end over the saddle. The molecule can desorb instead, so this doesn't rank gases by how readily they react.", "rates": [{"celsius": 25, "log10_per_second": {"r²SCAN+rVV10": -13.9, "CCSD(T) on a cluster": -18.5, "HSE06-D3(BJ)": -12.1, "rev-vdW-DF2": -12.5, "RPBE": null, "ωB97M-V": -16.9}, "spread_in_decades": 6.4}, {"celsius": 250, "log10_per_second": {"r²SCAN+rVV10": -2.9, "CCSD(T) on a cluster": -5.6, "HSE06-D3(BJ)": -1.9, "rev-vdW-DF2": -2.2, "RPBE": null, "ωB97M-V": -4.7}, "spread_in_decades": 3.7}, {"celsius": 600, "log10_per_second": {"r²SCAN+rVV10": null, "CCSD(T) on a cluster": 1.2, "HSE06-D3(BJ)": 3.4, "rev-vdW-DF2": null, "RPBE": null, "ωB97M-V": null}}]}]}, "notes": ["A separate search over sites and conformers found no product of this equation alone that lies more than 0.05 eV below this path's."], "states": {"about": "All of these are r²SCAN+rVV10's, unless a key names another method. An atom's number is its place in the cell, and a bonded neighbour is any atom within about 1.3 times the sum of the covalent radii, which at a saddle can be a mere contact. Energies count from the surface before the step, with any arriving gas far away. An imaginary wavenumber is from DFT's curvature along a direction that the optimiser's model gave, so its size is a lower limit. Stiff vibrations are the harmonic ones above 1300 cm⁻¹, of the atoms around the reacting bonds alone. Bader's charges are left out where their basins were doubtful, and on a slab with covalent bonds between like atoms, where their signs can mislead. Löwdin's are on another scale, and are too positive by the electrons that their orbitals miss, as their mean shows. A slab's gap and edges are those of the whole thin slab at its k-points, surface states and underside included, so they aren't the material's own. Those points omit Γ, so they can overstate even the slab's gap, and serve only to compare states. Where a molecule has no bound empty level, its LUMO is a state of its box. The dipole is the whole cell's, and is positive where its positive end is on top.", "in_order": [{"state": "the surface before the step", "is": "a minimum", "lengths_Å": {"Ge72–Si46": 2.38}, "stiff_vibrations_per_cm": [2109, 3781, 3818], "bonded_neighbours_Å": {"Si46": "Si43 2.34, Si45 2.35, Si37 2.35, Ge72 2.38", "Ge72": "H73 1.53, O76 1.78, O74 1.79, Si46 2.38"}, "loewdin_charges_e": {"Si46": 0.0, "Ge72": 0.99, "mean of all atoms": 0.04}, "gap_eV": {"r²SCAN+rVV10": 1.42, "HSE06-D3(BJ)": 1.85}, "band_edges_from_the_vacuum_eV": {"r²SCAN+rVV10": {"highest_filled": -5.1, "lowest_empty": -3.67}, "HSE06-D3(BJ)": {"highest_filled": -5.35, "lowest_empty": -3.5}}, "dipole_e_Å": -0.03}, {"state": "the arriving gas", "is": "a molecule of H₂O", "lengths_Å": {"O78–H79": 0.96}, "stiff_vibrations_per_cm": [1642, 3811, 3913], "bonded_neighbours_Å": {"O78": "H79 0.96, H80 0.96", "H79": "O78 0.96"}, "loewdin_charges_e": {"O78": -0.73, "H79": 0.43, "mean of all atoms": 0.04}, "homo_lumo_gap_eV": {"r²SCAN+rVV10": 7.22, "HSE06-D3(BJ)": 7.97}}, {"state": "the adsorbed complex", "is": "a minimum off the path, the lowest that was found with the gas whole, which may lie at another site", "energy_eV": -0.42, "lengths_Å": {"O78–H79": 0.96, "O78–H75": 1.91, "H80–O76": 1.92}, "stiff_vibrations_per_cm": [1631, 2094, 3555, 3601, 3825, 3853], "bonded_neighbours_Å": {"H75": "O74 0.98", "O76": "H77 0.96, Ge72 1.81", "O78": "H79 0.96, H80 0.97", "H79": "O78 0.96", "H80": "O78 0.97"}, "loewdin_charges_e": {"H75": 0.4, "O76": -0.74, "O78": -0.71, "H79": 0.42, "H80": 0.4, "mean of all atoms": 0.04}, "gap_eV": {"r²SCAN+rVV10": 1.42, "HSE06-D3(BJ)": 1.84}, "dipole_e_Å": -0.13}, {"state": "the path's start", "is": "a minimum", "energy_eV": -0.33, "lengths_Å": {"Ge72–O78": 4.36, "Si46–H79": 5.97, "O78–H79": 0.96, "Ge72–Si46": 2.4}}, {"state": "the saddle", "is": "a saddle", "energy_eV": 1.34, "lengths_Å": {"Ge72–O78": 1.98, "Si46–H79": 2.15, "O78–H79": 1.03, "Ge72–Si46": 3.2}, "angles_deg": {"H79–O78–Ge72": 93, "Si46–Ge72–O78": 69, "O78–H79–Si46": 152, "Ge72–Si46–H79": 45}, "imaginary_wavenumber_per_cm": 139, "stiff_vibrations_per_cm": [1464, 2190, 2477, 3664, 3724, 3827], "bonded_neighbours_Å": {"Si46": "Si37 2.35, Si43 2.35, Si45 2.36", "Ge72": "H73 1.51, O76 1.74, O74 1.76, O78 1.98", "O78": "H80 0.97, H79 1.03, Ge72 1.98", "H79": "O78 1.03"}, "loewdin_charges_e": {"Si46": -0.3, "Ge72": 1.33, "O78": -0.59, "H79": 0.34, "mean of all atoms": 0.04}, "gap_eV": {"r²SCAN+rVV10": 1.41, "HSE06-D3(BJ)": 1.83}, "dipole_e_Å": 0.3}, {"state": "the path's end", "is": "a minimum", "energy_eV": -0.12, "lengths_Å": {"Ge72–O78": 1.77, "Si46–H79": 1.5, "O78–H79": 2.77, "Ge72–Si46": 4.66}, "stiff_vibrations_per_cm": [2147, 2181, 3761, 3833, 3837], "bonded_neighbours_Å": {"Si46": "H79 1.50, Si37 2.34, Si45 2.35, Si43 2.35", "Ge72": "H73 1.52, O74 1.76, O76 1.76, O78 1.77", "O78": "H80 0.96, Ge72 1.77", "H79": "Si46 1.50"}, "loewdin_charges_e": {"Si46": 0.16, "Ge72": 1.43, "O78": -0.76, "H79": -0.07, "mean of all atoms": 0.04}, "gap_eV": {"r²SCAN+rVV10": 1.42, "HSE06-D3(BJ)": 1.85}, "dipole_e_Å": -0.12}, {"state": "the surface after the step", "is": "a minimum", "lengths_Å": {"Si46–H79": 1.5}, "stiff_vibrations_per_cm": [2145], "bonded_neighbours_Å": {"Si46": "H79 1.50, Si37 2.35, Si45 2.35, Si43 2.35", "H79": "Si46 1.50"}, "loewdin_charges_e": {"Si46": 0.15, "H79": -0.05, "mean of all atoms": 0.04}, "gap_eV": {"r²SCAN+rVV10": 1.42, "HSE06-D3(BJ)": 1.85}, "band_edges_from_the_vacuum_eV": {"r²SCAN+rVV10": {"highest_filled": -5.04, "lowest_empty": -3.62}, "HSE06-D3(BJ)": {"highest_filled": -5.27, "lowest_empty": -3.42}}, "dipole_e_Å": 0.0}, {"state": "the leaving gas", "is": "a molecule of GeH₄O₃", "lengths_Å": {"Ge72–O78": 1.77}, "stiff_vibrations_per_cm": [2212, 3832, 3833, 3835], "bonded_neighbours_Å": {"Ge72": "H73 1.51, O78 1.77, O74 1.77, O76 1.77", "O78": "H80 0.96, Ge72 1.77"}, "loewdin_charges_e": {"Ge72": 1.46, "O78": -0.76, "mean of all atoms": 0.05}, "homo_lumo_gap_eV": {"r²SCAN+rVV10": 6.89, "HSE06-D3(BJ)": 7.64}}]}, "structures": {"about": "Positions in Å of the reacting groups and the atoms that hold them, with the vacuum along +z. The minima and saddles are r²SCAN+rVV10's. The slab is periodic in its plane, so two bonded atoms may be printed a cell apart.", "the path's start": "Si37 5.78 5.55 13.77; Si43 1.92 5.55 13.76; Si45 3.84 2.21 13.75; Si46 3.84 4.43 14.50; Ge72 3.82 4.33 16.90; H73 3.10 3.14 17.53; O74 5.48 4.15 17.56; H75 5.94 5.00 17.54; O76 3.23 5.83 17.64; H77 2.87 6.45 16.99; O78 7.67 2.36 17.45; H79 7.69 1.79 18.23; H80 6.86 2.89 17.56", "the saddle": "Si37 5.72 5.52 13.76; Si43 1.96 5.53 13.79; Si45 3.83 2.28 13.77; Si46 3.85 4.45 14.69; Ge72 2.98 4.03 17.74; H73 2.12 3.00 17.04; O74 2.94 3.53 19.43; H75 3.25 4.23 20.02; O76 2.74 5.75 17.85; H77 2.75 6.18 16.98; O78 4.92 3.74 17.52; H79 4.90 4.00 16.52; H80 5.21 2.82 17.59", "the path's end": "Si37 5.77 5.55 13.75; Si43 1.92 5.55 13.77; Si45 3.84 2.22 13.78; Si46 3.85 4.44 14.51; Ge72 1.82 3.36 18.57; H73 0.58 2.64 18.09; O74 1.71 3.39 20.32; H75 2.39 3.94 20.71; O76 1.97 5.02 17.99; H77 2.66 5.08 17.31; O78 3.34 2.63 18.01; H79 3.91 4.46 16.01; H80 3.40 1.69 18.21"}, "run_times": ["relaxations with the learned potential PET-MAD and D3(BJ) (77 atoms): 64 s on 8 vCPUs (AMD EPYC).", "r²SCAN+rVV10 relaxation, with the learned potential PET-MAD choosing the steps, 13 runs (72 to 80 atoms): 24 to 78 s each on 16 vCPUs (AMD EPYC, Intel Xeon).", "r²SCAN+rVV10 single point, with a search for lower electronic states, 16 runs (72 to 80 atoms): 41 to 126 s each on 16 vCPUs (AMD EPYC, Intel Xeon).", "search for the step's paths with the learned potential PET-MAD and D3(BJ) (80 atoms): 1,519 s on 16 vCPUs (Intel Xeon).", "starts for a second search with the learned potential PET-MAD and D3(BJ) (80 atoms): 171 s on 8 vCPUs (Intel Xeon).", "searches for saddles and their ends with a learned potential, and not DFT (80 atoms): 95 s on one shared H100.", "single points on a second search's paths with the learned potential PET-MAD and D3(BJ) (80 atoms): 81 s on 4 vCPUs (Intel Xeon).", "r²SCAN+rVV10 relaxation of a molecule in the DFT code, with the learned potential PET-MAD choosing the steps, 3 runs (3 to 8 atoms): 9 to 57 s each on 8 vCPUs (AMD EPYC).", "r²SCAN+rVV10 single point of a molecule in the DFT code, with a search for lower electronic states, 3 runs (3 to 8 atoms): 13 to 41 s each on 8 vCPUs (AMD EPYC).", "r²SCAN+rVV10 search for saddles and their ends in the DFT code, with the learned potential PET-MAD choosing the steps (80 atoms): 930 s on 16 vCPUs (AMD EPYC).", "search for the lowest product with the learned potential PET-MAD and D3(BJ) (80 atoms): 99 s on 16 vCPUs (Intel Xeon).", "first guesses at the step's saddles with the learned potential PET-MAD and D3(BJ) (80 atoms): 328 s on 16 vCPUs (AMD EPYC).", "relaxations with a learned potential, and not DFT (72 atoms): 12 s on one shared H100.", "checks of the proposed structures with the learned potential PET-MAD and D3(BJ) (80 atoms): 55 s on 8 vCPUs (AMD EPYC).", "rev-vdW-DF2 single point of a molecule in the DFT code, with a search for lower electronic states, 2 runs (3 to 8 atoms): 9 to 23 s each on 8 vCPUs (AMD EPYC).", "RPBE single point of a molecule in the DFT code, with a search for lower electronic states, 2 runs (3 to 8 atoms): 6 to 11 s each on 8 vCPUs (AMD EPYC).", "HSE06-D3(BJ) single point of a molecule in the DFT code, with a search for lower electronic states, 2 runs (3 to 8 atoms): 11 to 29 s each on 8 vCPUs (AMD EPYC).", "ωB97M-V single point of a molecule in the DFT code, with a search for lower electronic states, 2 runs (3 to 8 atoms): 30 to 80 s each on 8 vCPUs (AMD EPYC).", "rev-vdW-DF2 single point, with a search for lower electronic states (77 atoms): 57 s on 16 vCPUs (Intel Xeon).", "RPBE single point, with a search for lower electronic states (77 atoms): 32 s on 16 vCPUs (AMD EPYC).", "HSE06-D3(BJ) single point, with a search for lower electronic states (77 atoms): 13 s on one H200.", "ωB97M-V single point, with a search for lower electronic states (77 atoms): 35 s on one H200.", "rev-vdW-DF2 single points on 4 structures in the DFT code, with a search for lower electronic states (80 atoms): 190 s on 16 vCPUs (AMD EPYC).", "RPBE single points on 4 structures in the DFT code, with a search for lower electronic states (80 atoms): 120 s on 16 vCPUs (AMD EPYC).", "HSE06-D3(BJ) single points on 4 structures in the DFT code, with a search for lower electronic states (80 atoms): 50 s on one H200.", "ωB97M-V single points on 4 structures in the DFT code, with a search for lower electronic states (80 atoms): 149 s on one H200.", "r²SCAN+rVV10 force constants by finite differences in the DFT code, 5 runs (72 to 80 atoms): 183 to 688 s each on 16 vCPUs (AMD EPYC).", "r²SCAN+rVV10 force constants by finite differences in the DFT code, 2 runs (3 to 8 atoms): 32 to 190 s each on 8 vCPUs (AMD EPYC).", "single points of a molecule or a capped cluster in HSE06-D3(BJ), ωB97M-V, r²SCAN+rVV10, in a triple-zeta basis, in the DFT code, 7 runs (3 to 22 atoms): 2 to 17 s each on 8 vCPUs (AMD EPYC).", "CCSD(T) of a molecule or a capped cluster in a triple-zeta basis, with MP2 in a quadruple-zeta one, in the DFT code, 4 runs (19 to 22 atoms): 103 to 180 s each on 16 vCPUs (AMD EPYC, Intel Xeon).", "CCSD(T) of a molecule or a capped cluster in a triple-zeta basis, with MP2 in a quadruple-zeta one, in the DFT code, 3 runs (3 to 14 atoms): 3 to 41 s each on 8 vCPUs (AMD EPYC)."]}